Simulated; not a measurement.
{"formula": "C28H22Cl2CuN6O2S2", "space_group": "P-1", "property": "magnetic ground state among collinear orders", "method": {"name": "r²SCAN+rVV10", "program": "dft", "known_error": "On insulators without a U in our tests, it told rightly whether a magnet has a net moment or is an antiferromagnet in 124 of 135, missed measured ordered moments by 0.4 μB on average, and gave an order to 9 of 22 that really have none. Its competing phases and elements may have used any of our builds. Put on one zero, their energies agreed within 0.13 meV per atom in nine of ten, but about one magnetic run in fifty ended in another state."}, "notes": ["The moments are spins alone, and a site's is that within a sphere whose radius is about 0.4 of its atom's shortest bond.", "A label such as N2 counts that element's sites, in the structure's order.", "r²SCAN binds monovalent Cu in halides too weakly against divalent Cu and the metal, by 0.3 to 0.5 eV for each Cu atom in our tests against measurement. So it makes the real CuCl, CuBr and CuI unstable, and halides with less Cu too stable.", "Without a U, the gap in r²SCAN+rVV10 of a compound with moments on an open d shell can be several times too narrow."], "caution": "Some of these results are doubtful; see the notes after them.", "values": {"magnetic_order": "ferromagnetic", "kind_of_order_is_decided_in_this_method": false, "net_moment_μB_per_formula_unit": 1.0, "magnetisation_T": 0.018, "site_moments_μB": {"Cu": 0.6, "N2": 0.05, "Cl": 0.1}, "list_of_orders": [{"order": "spins opposed in all of the Cu–Cu pairs at 8.01 Å, none at 8.36 Å and all at 10.79 Å", "energy_meV_per_magnetic_atom": -0.3}, {"order": "spins opposed in all of the Cu–Cu pairs at 8.01 Å, none at 8.36 Å and none at 10.79 Å", "energy_meV_per_magnetic_atom": -0.3}, {"order": "spins opposed in all of the Cu–Cu pairs at 8.01 Å, all at 8.36 Å and all at 10.79 Å", "energy_meV_per_magnetic_atom": -0.2}, {"order": "spins opposed in all of the Cu–Cu pairs at 8.01 Å, all at 8.36 Å and none at 10.79 Å", "energy_meV_per_magnetic_atom": -0.2}, {"order": "parallel spins", "energy_meV_per_magnetic_atom": 0}]}, "structure": {"cell": {"a": 8.006, "b": 8.361, "c": 10.792, "alpha": 77.99, "beta": 75.22, "gamma": 72.41}, "sites": [["Cu", "1a", 0, 0, 0], ["C", "2i", 0.006, 0.7211, 0.6986], ["C", "2i", 0.0621, 0.2607, 0.516], ["C", "2i", 0.0899, 0.7047, 0.8813], ["C", "2i", 0.0911, 0.1877, 0.4045], ["C", "2i", 0.1538, 0.1764, 0.6137], ["C", "2i", 0.2034, 0.6347, 0.0603], ["C", "2i", 0.2151, 0.0304, 0.3906], ["C", "2i", 0.2454, 0.651, 0.1743], ["C", "2i", 0.2756, 0.0193, 0.6], ["C", "2i", 0.3074, 0.9473, 0.4883], ["C", "2i", 0.3452, 0.5108, 0.2414], ["C", "2i", 0.3632, 0.344, 0.078], ["C", "2i", 0.3889, 0.5187, 0.3662], ["C", "2i", 0.4051, 0.3561, 0.1903], ["O", "2i", 0.0924, 0.5663, 0.6968], ["N", "2i", 0, 0.1963, 0.2054], ["N", "2i", 0.1055, 0.7578, 0.9849], ["N", "2i", 0.2625, 0.4824, 0.0159], ["H", "2i", 0.033, 0.6169, 0.4748], ["H", "2i", 0.1326, 0.2323, 0.7003], ["H", "2i", 0.1969, 0.7737, 0.2074], ["H", "2i", 0.2397, 0.978, 0.3018], ["H", "2i", 0.3457, 0.9563, 0.6775], ["H", "2i", 0.3384, 0.6463, 0.3919], ["H", "2i", 0.3291, 0.4337, 0.4445], ["H", "2i", 0.407, 0.8273, 0.4768], ["H", "2i", 0.4039, 0.228, 0.0355], ["H", "2i", 0.4664, 0.5226, 0.6398], ["H", "2i", 0.4848, 0.2438, 0.2391], ["S", "2i", 0.197, 0.4907, 0.8663], ["Cl", "2i", 0.2799, 0.0397, 0.9269]], "relaxed_in": "r²SCAN+rVV10", "starting_structure": "a measured one from the Crystallography Open Database"}, "ground_state": {"method": "r²SCAN+rVV10", "program": "dft", "energy_above_hull_meV_per_atom": 239}, "notes_on_the_results": {"notes": ["By their coarse meshes of k-points, the list's energies can be several meV off.", "Its volume ends 6% smaller than in the measured structure from which it began. The calculation leaves out thermal and zero-point expansion.", "The magnetic order is undecided, since the lowest states are too close to rank with confidence. One of them has opposed spins and no net moment, and the values are for another. The spins lie 8.0 Å or more apart and hardly couple, so they would be paramagnetic at all but the lowest temperatures.", "No state is clearly lower than this one, of those found from nine collinear starts. The list's distances and energies, per Cu, are from rougher runs with fewer k-points, on the structure relaxed from parallel spins. With the full k-points, and relaxed only where that promised a gain, the best other state lies 0.3 meV per Cu lower. That is so slight that parallel spins are shown by convention. The gap depends on the order: in r²SCAN+rVV10 and on the same k-points, another state, with opposed spins and no net moment, has a gap that is 0.07 eV wider. The list leaves out further states, from −0.2 up."]}}